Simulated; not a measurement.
{"formula": "Ga2SeS2", "space_group": "Cc", "property": "effective masses", "method": {"name": "r²SCAN without spin–orbit coupling or phonons, as the bare bands' conductivity masses, averaged over each edge's carriers at 300 K", "program": "The DFT code and BoltzTraP2 26.3.1", "known_error": "In our tests against HSE06 with spin–orbit coupling, r²SCAN's mean masses were 8% off for the electrons of 12 semiconductors and 13% off for the holes of nine, which were mostly too light."}, "notes": ["A carrier's mass is the harmonic mean over directions.", "The distance to the next band is the least at one k-point, among the states within 0.1 eV of the edge.", "Coordinates of k are in the reciprocal axes of the conventional cell.", "The remaining notes are on the crystal's structure and ground state.", "The gap in r²SCAN is typically 20 to 30% too narrow, by our tests."], "values": {"electron_mass_mₑ": 0.26, "electron_masses_by_direction_mₑ": {"at 4° from the normal to the ab plane": 0.2, "at 4° from a": 0.31, "along b": 0.32}, "electron_density_of_states_mass_mₑ": 0.26, "effective_density_of_conduction_states_at_300_K_per_cm3": 3.3e+18, "conduction_bottom_at": "Γ", "distance_to_the_next_conduction_band_eV": 0.5, "hole_mass_mₑ": 1.2, "hole_masses_by_direction_mₑ": {"at 7° from c": 0.52, "at 7° from the normal to the bc plane": 3.0, "along b": 5.4}, "hole_density_of_states_mass_mₑ": 2.7, "effective_density_of_valence_states_at_300_K_per_cm3": 1.1e+20, "valence_top_at": "near k = (0, 0.22, 0)", "distance_to_the_next_valence_band_eV": 0.76}, "structure": {"cell": {"a": 11.419, "b": 6.621, "c": 7.08, "beta": 120.85}, "sites": [["Ga", "4a", 0, 0.0682, 0], ["Ga", "4a", 0.1609, 0.4087, 0.4872], ["Se", "4a", 0.2105, 0.0923, 0.6526], ["S", "4a", 0.0343, 0.4093, 0.1055], ["S", "4a", 0.3655, 0.4172, 0.1183]], "relaxed_in": "r²SCAN", "starting_structure": "a calculated one from the Open Quantum Materials Database"}, "ground_state": {"method": "r²SCAN", "program": "dft", "energy_above_hull_meV_per_atom": 13, "magnetic_order": "none"}, "notes_on_the_results": {"notes": ["The remaining notes are on the crystal's structure and ground state.", "The crystal lies 13 meV per atom above another structure of this formula, one built by analogy with a form of Ga₂TeS₂, in space group I4_1md."]}, "run_times": {"this_property": ["r²SCAN single point with band energies, 2 runs (10 atoms, 48 k-points): 10 s (bands at 1 k-point) and 18 s (bands at 70 k-points) on 4 vCPUs (AMD EPYC).", "r²SCAN single point with band energies, 4 runs (10 atoms, 48 k-points): from 10 s (bands at 281 k-points) to 20 s (bands at 257 k-points) on 16 vCPUs, summing to 59 s.", "BoltzTraP2, band interpolation and Boltzmann transport (10 atoms, 2 bands, 580 irreducible k-points): 12 s on 4 vCPUs (Intel Xeon).", "Together these used 18 vCPU-minutes."]}}